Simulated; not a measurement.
{"step": "BCl2* → BCl* + Cl*", "covered_by": "B*, 24 in the cell, or 23.6 a nm²", "face": "Ru(0001)", "about": "Part of a network of reactions for the thermal atomic layer deposition of Ru on itself. The slab was cut from the crystal at rev-vdW-DF2's lattice (a = 2.711, c = 4.276 Å), and is 6.4 Å thick, with its lowest 50% of atoms held. In rev-vdW-DF2's tests of this slab with Cl, CO and an adatom, a finer k-mesh than the energies' moved an energy of adsorption by up to 0.01 eV (0.5%), a wider cell (where the site was the same) by 0.01 eV (0.6%), and more held layers by 0.07 eV (3.3%), where the percentages are of those energies' mean size.", "method": "Plane-wave PAW DFT in our DFT code. rev-vdW-DF2 made the structures and vibrations, from starts that learned potentials proposed, and r²SCAN+rVV10, optB88-vdW and RPBE are single points on those structures. optB88-vdW is close kin to rev-vdW-DF2, so their agreement shows little. RPBE has no dispersion, so it binds large fragments too weakly, to the slab and to each other. A star marks what is adsorbed. Energies are electronic, with no zero-point energy unless they say so. PET-MAD ran with D3 dispersion. The slab is Ru64, with its lowest 32 atoms held, in a cell of 1.02 nm² by 25 Å, with a dipole correction. Its k-mesh is 2×2 shifted for structures and 3×3 shifted for energies, which are extrapolated from a Gaussian smearing of 0.2 eV. Each energy had a search for lower electronic states. rev-vdW-DF2's also tested for a magnet, and the other methods have spin only where it found one. In a bond or a structure the slab's atoms are marked (s) and the layer's (l), and z is from the slab's highest atom under the layer alone. Atoms count as bonded within 1.22 times the sum of their covalent radii plus 0.1 Å, and hollows of different stacking aren't told apart. Wavenumbers are with the slab held still, so by the reduced mass the stretch of a bond to one of its atoms is too low, by up to about half where that atom is much the lighter. The layer is held still too, so the stretch of a heavy atom's bond to one of its light atoms can be several times too low. The layer serves as the surface. Its atoms stay near their places in the lowest arrangement found in which all touch the slab, and none of the slab's moves by over about 1.8 Å. Each energy is taken against that layer alone. Whatever the equation names is added to the whole layer. Whether such a layer would form, or last at a process's temperature, isn't tested here. Each reactant and product is at its lowest found, in a cell of its own with the whole layer.", "the_layer_alone_in_rev-vdW-DF2": {"copies_by_their_bonds": {"B to 3 Ru": 14, "B to 2 Ru": 7, "B to 1 Ru": 3}, "contacts_of_bonding_length_between_copies": {"B–B": 40}}, "search": "The learned potential PET-MAD began 18 scans and 40 guesses with the bonds half made, and refined the lowest. DFT tried 3 of its lowest paths, and a lower one may exist. Moves between sites are taken to be faster than the step.", "known_errors": ["Against 15 barriers of small molecules on Ru, Rh, Ir and NiAl, derived from measurements (three are those of functionals that match molecular beams, one of them RPBE), the mean absolute error was 0.41 eV (46% of the mean size) in rev-vdW-DF2, 0.50 (55%) in r²SCAN+rVV10, 0.35 (39%) in optB88-vdW and 0.16 (18%) in RPBE. On average rev-vdW-DF2 put the 7 from the gas 0.56 eV (77%) too low, the 5 splittings on the surface 0.29 eV (31%) too low and the 3 recombinations 0.28 eV (22%) too high. In rev-vdW-DF2, 29 differences between them of over 0.2 eV (0.87 on average) were 58% off, and 86% had the right sign. So rev-vdW-DF2 missed our pass mark (0.2 eV and 25%, with differences under 50% off and 85% right in sign). RPBE met it. Trends between faces are barely tested. No measured case had a halogen, a precursor or a large ligand, or was on Mo or a silicide.", "That check is of clean faces. Among spectators only two values were checked, water's binding among O on Ru and CO's barrier to burning among O on Rh (with 0.44 of a layer, against the measured 0.5), and the mean absolute error was 0.18 eV (20% of the mean size) in rev-vdW-DF2, 0.33 (37%) in r²SCAN+rVV10, 0.18 (21%) in optB88-vdW and 0.27 (30%) in RPBE. These are too few for a pass.", "A lower arrangement may exist. A fragment that is no step's reactant has seldom had such a start.", "Of 161 random states and tops on covered faces, a search twice as long from another seed found one lower by over 0.1 eV for 29 (18%), by 1.12 eV at most, and only a higher one for 25. It found one for 1 of the 2 that had none.", "In 14 random cases with no spin in the narrower cells, VASP's r²SCAN+rVV10 gave the saddles' heights over their two ends within 0.008 eV of this program's on average (1.0% of their mean size), and 0.04 eV at worst."], "outcome": "The top is a saddle that was converged on DFT's forces, with a negative curvature along its mode. DFT relaxations from its two sides gave the structures before and after it. Those could stop at 0.05 eV/Å, so either may be a shelf and no true minimum.", "top_above_the_reactants_eV": {"covered": {"rev-vdW-DF2": 0.59, "r²SCAN+rVV10": 0.6, "optB88-vdW": 0.6, "RPBE": 0.53, "range": "0.07 eV, 12% of their mean size (0.01 eV without RPBE)"}, "clean": {"rev-vdW-DF2": 0.03, "r²SCAN+rVV10": 0.03, "optB88-vdW": 0.04, "RPBE": 0.08}}, "top_above_the_products_eV": {"covered": {"rev-vdW-DF2": 1.29, "r²SCAN+rVV10": 1.22, "optB88-vdW": 1.29, "RPBE": 1.52, "range": "0.30 eV, 23% of their mean size (0.07 eV without RPBE)"}, "clean": {"rev-vdW-DF2": 1.09, "r²SCAN+rVV10": 1.12, "optB88-vdW": 1.11, "RPBE": 1.19}}, "reaction_energy_eV": {"covered": {"rev-vdW-DF2": -0.7, "r²SCAN+rVV10": -0.62, "optB88-vdW": -0.69, "RPBE": -0.99, "range": "0.37 eV, 49% of their mean size (0.08 eV without RPBE)", "signs": "agree"}, "clean": {"rev-vdW-DF2": -1.06, "r²SCAN+rVV10": -1.08, "optB88-vdW": -1.07, "RPBE": -1.12}}, "rise_of_the_top_from_the_clean_face_eV": {"rev-vdW-DF2": 0.78, "r²SCAN+rVV10": 1.04, "optB88-vdW": 0.68, "RPBE": 0.49, "range": "0.55 eV, 74% of their mean size (0.36 eV without RPBE)", "signs": "agree"}, "rates": {"about": "By transition-state theory, at kT/h over the highest in free energy of the top and the two sides, with no tunnelling, diffusion or count of equivalent paths. Where two fragments meet, a constant is per site, and is to be multiplied by both coverages. The adsorbate's atoms vibrate harmonically on a rigid slab, with imaginary modes and those under 50 cm⁻¹ raised to that, which understates the entropy of what is loosely bound. They leave out the layer's own vibrations and the entropy of its arrangements.", "°C": [200, 300, 400], "forward": {"rev-vdW-DF2_zero_point_change_to_the_top_eV": -0.02, "rev-vdW-DF2_prefactor_over_the_top_at_300_°C_per_s": "2.2e+12", "log10_rate_constant_per_s": {"rev-vdW-DF2": [6.2, 7.3, 8.1], "r²SCAN+rVV10": [6.1, 7.2, 8.0], "optB88-vdW": [6.1, 7.2, 8.0], "RPBE": [6.9, 7.9, 8.6], "range": [0.8, 0.7, 0.6], "range_without_RPBE": [0.1, 0.1, 0.1]}}, "backward": {"rev-vdW-DF2_zero_point_change_to_the_top_eV": -0.04, "rev-vdW-DF2_prefactor_over_the_top_at_300_°C_per_s": "6.6e+12", "log10_rate_constant_per_s": {"rev-vdW-DF2": [-0.5, 1.8, 3.5], "r²SCAN+rVV10": [0.1, 2.4, 4.0], "optB88-vdW": [-0.6, 1.8, 3.5], "RPBE": [-3.0, -0.2, 1.8], "range": [3.1, 2.6, 2.2], "range_without_RPBE": [0.7, 0.6, 0.5]}}}, "in_rev-vdW-DF2": {"apart": {"BCl2*": "B to 2 B", "BCl*": "B to 4 B", "Cl*": "Cl to 1 B"}, "along_the_path": {"before": {"eV_against_the_top_on_the_structures_mesh": -0.04, "parting_B2–Cl3_Å": 2.03, "bonded": "B to 2 B; Cl to 1 B"}, "top": {"eV_against_the_top_on_the_structures_mesh": 0.0, "parting_B2–Cl3_Å": 2.39, "bonded": "B to 2 B; Cl to 1 B"}, "after": {"eV_against_the_top_on_the_structures_mesh": -0.65, "parting_B2–Cl3_Å": 4.02, "bonded": "B to 3 B and 1 Ru; Cl to 1 B"}}, "at_the_top": {"bonds_to_the_slab_Å": {"B2–B(l)": [1.68, 1.77], "Cl3–B(l)": [1.83]}, "own_bonds_Å": {"Cl1–B2": 1.73}, "bader_charge_e": -0.71, "bader_charges_e": {"Cl1": -0.68, "B2": 0.57, "Cl3": -0.6}, "work_function_eV": {"the_layer_alone": 5.24, "with_it": 5.07}, "wavenumbers_cm-1": "122i 60 91 136 186 338 364 394 971", "structure_Å": "Cl1 0.00 0.00 3.89; B2 -0.02 -1.36 2.82; Cl3 -1.73 -2.74 3.76; B(l) 1.03 -2.11 1.76; B(l) -0.79 -1.54 1.23; B(l) -2.24 -2.03 2.15"}}, "doubts": ["Some of these results are doubtful; see the notes after them."], "notes_on_the_results": {"doubts": ["In rev-vdW-DF2 1 of 3 starts of BCl2* on the clean face didn't stay as they were. The lowest of those became BCl* + Cl*, 0.87 eV below the given state, which may be short-lived.", "BCl* moves an atom of the slab or the layer by 0.92 Å, so it doesn't simply lie on the face as that was cut.", "Cl* moves distant atoms of the slab or the layer by up to 0.87 Å, so its energy may include a change of the face itself.", "The top moves an atom of the slab or the layer by 1.12 Å, so it doesn't simply lie on the face as that was cut."]}, "run_times": ["a search for a fragment's layers with the learned potential PET-MAD (88 atoms): 1,464 s on 16 vCPUs (AMD EPYC).", "anneals by molecular dynamics, and relaxations with a learned potential, and not DFT (88 atoms): 87 s on one shared H100.", "relaxations with a learned potential, and not DFT (88 atoms): 2 s on one shared H100.", "rev-vdW-DF2 relaxation of a slab in our DFT code, 5 runs (88 atoms): 61 to 214 s each on 16 vCPUs (AMD EPYC).", "rev-vdW-DF2 single point on a slab in our DFT code, with a search for lower electronic states, 6 runs (88 to 91 atoms): 57 to 676 s each on 16 vCPUs (AMD EPYC, Intel Xeon).", "a search for a fragment's poses with the learned potential PET-MAD (91 atoms): 607 s on 16 vCPUs (Intel Xeon).", "a search for a step's saddles with the learned potential PET-MAD (91 atoms): 892 s on 16 vCPUs (AMD EPYC).", "rev-vdW-DF2 search for a saddle and its ends in our DFT code, with the learned potential PET-MAD choosing the steps (91 atoms): 854 s on 16 vCPUs (Intel Xeon).", "r²SCAN+rVV10 single point on a slab in our DFT code, with a search for lower electronic states, 3 runs (88 to 91 atoms): 187 to 493 s each on 16 vCPUs (AMD EPYC, Intel Xeon).", "optB88-vdW single point on a slab in our DFT code, with a search for lower electronic states, 3 runs (88 to 91 atoms): 52 to 125 s each on 16 vCPUs (Intel Xeon).", "RPBE single point on a slab in our DFT code, with a search for lower electronic states, 3 runs (88 to 91 atoms): 49 to 123 s each on 16 vCPUs (AMD EPYC, Intel Xeon).", "rev-vdW-DF2 force constants of an adsorbate by finite differences in our DFT code (91 atoms): 960 s on 16 vCPUs (Intel Xeon)."]}